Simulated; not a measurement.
{"formula": "RbNa2Cd2F7", "space_group": "I4/mmm", "property": "orbital make-up of the electronic states", "method": {"name": "r²SCAN, with Löwdin's projections of the states", "program": "our DFT code", "known_error": "In our tests on 61 crystals, our DFT code and VASP agreed within 0.05 eV on a centre and 1 point on a share nine times in ten, but another choice of orbitals often changes a share by 10 to 60% of itself, and typically moves a centre by 0.1 eV, or by 0.3 for an early metal's d and 0.7 for a metal's p."}, "notes": ["Our DFT code projects the states on free atoms' orbitals, made orthogonal by Löwdin's method, and our own script averages over energy, so counts and shares are approximate.", "A shell's centre is the mean energy of the middle 80% of its filled states, over all its element's atoms, and its marks are the means around their 10% and 90% points. Its count includes its share of the bonds, so a formally empty shell has one too.", "What a shell has below the lowest energy that is counted, as in the 2s bands of N, O and F, is left out, so its count can be short.", "In our tests against measurement (in arXiv:1505.05245 and arXiv:2007.11150), r²SCAN put the d states of Zn and Cd 1.6 to 3.2 eV too high.", "Energies are from the valence-band top, and states are counted down to −12 eV, or −17 for Rb 4p and Cd 4d. A shell may have gaps between its marks, so its centre is a mean and needn't be a level. Weight in a distant band can pull a mark far out, and the centre too.", "The shares of the highest filled and the lowest empty state are means over any states that are degenerate with them. Those within 0.3 eV can differ, since a flatter band nearby can outweigh that state.", "These states are calculated without spin–orbit coupling, which would split Rb 4p.", "The remaining notes are on the crystal's structure and ground state.", "The gap of a halide in r²SCAN is typically 25 to 35% too narrow, by our tests."], "caution": "Some of these results are doubtful; see the notes after them.", "structure": {"cell": {"a": 4.469, "c": 18.592}, "sites": [["Rb", "2a", 0, 0, 0], ["Na", "4d", 0, 0.5, 0.25], ["Cd", "4e", 0, 0, 0.383], ["F", "2b", 0, 0, 0.5], ["F", "4e", 0, 0, 0.2638], ["F", "8g", 0, 0.5, 0.1202]], "relaxed_in": "r²SCAN", "starting_structure": "a calculated one from the Alexandria database"}, "values": {"filled_shells": {"Rb 4p": {"electrons_per_atom": 6.0, "centre_eV": -8.14, "lower_mark_eV": -8.2, "upper_mark_eV": -8.1}, "Cd 4d": {"electrons_per_atom": 9.9, "centre_eV": -5.21, "lower_mark_eV": -6.0, "upper_mark_eV": -2.7}, "F 2p": {"electrons_per_atom": 5.8, "centre_eV": -1.95, "lower_mark_eV": -3.9, "upper_mark_eV": -1.1}}, "shares_within_0.3_eV_of_the_valence_band_top_percent": {"F 2p": 75, "Cd 4d": 24, "the rest": 1}, "shares_within_0.3_eV_of_the_conduction_band_bottom_percent": {"F 2p": 4, "the rest": 96}, "shares_of_the_highest_filled_state_percent": {"F 2p": 75, "Cd 4d": 24}, "shares_of_the_lowest_empty_state_percent": {"F 2p": 2, "the rest": 98}}, "ground_state": {"method": "r²SCAN", "program": "our DFT code", "energy_above_hull_meV_per_atom": 26, "magnetic_order": "none"}, "notes_on_the_results": {"notes": ["The highest energy at which Rb 4p holds most of the states is −8.07 eV, and the next band begins 1.80 eV above that.", "The rest of the states lies in shells that aren't named, such as most elements' outer s, or in no orbital, as between the atoms. At the conduction-band bottom it is so large that the named shells are a poor description. Most metals' empty p shells aren't projected on, so their neighbours' counts and shares take in part of that weight."]}, "run_times": {"this_property": ["Our DFT code, r²SCAN single point with density of states (12 atoms, 6×6×6 k-mesh, 13×13×13 k-mesh for the density of states): 20 s on 16 vCPUs (Intel Xeon)."]}}